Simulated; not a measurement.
{"formula": "Os", "space_group": "P6_3/mmc", "property": "Mössbauer parameters", "of": {"nucleus": "189Os"}, "method": {"name": "r²SCAN", "program": "dft", "known_error": "These runs use's own PAW data, which differ from the ground state's."}, "notes": ["The parameters are for atoms at rest. Velocities are for the γ ray of 36.2 keV. The coupling is eQVzz, for the ground level's tabulated quadrupole moment Q of +860 mb (Stone, IAEA, INDC(NDS)-0833, 2021).", "The isomer shift is against a source of ¹⁸⁹Ir, from the density at the nucleus by a straight line that is fitted to the measured shifts of 5 sites. So few sites, none of them in an alloy, make the known error itself unsure, and three of them are complex ions, which we calculated in salts of our own choice. We haven't compared this nucleus's calculated couplings with measured ones.", "Spin–orbit coupling is left out, which can move the gradients at and beside Os. In our tests it moved some heavy elements' by next to nothing, and Bi's in Bi₂Se₃ by over half."], "values": {"sites": {"Os": {"isomer_shift_mm_per_s": -0.6, "quadrupole_coupling_mm_per_s": -4.43, "Vzz_1e21_V_per_m2": -6.21, "asymmetry": 0, "Vzz_axis": "along c"}}}, "structure": {"cell": {"a": 2.738, "c": 4.316}, "sites": [["Os", "2c", "1/3", "2/3", 0.25]], "relaxed_in": "r²SCAN", "starting_structure": "a measured one from the Crystallography Open Database"}, "ground_state": {"method": "r²SCAN", "program": "dft", "energy_above_hull_meV_per_atom": 0, "magnetic_order": "none"}, "notes_on_the_results": {"notes": ["By Löwdin's projections in the DFT code, Os's d orbitals hold 6.89 electrons, and dxy + dx²−y² − (dxz + dyz)/2 − dz² is +0.02, with z along the axis of Vzz. These counts move charge from anions to cations, so they compare only between sites with like neighbours, and to about 0.03 electron. A positive imbalance makes Vzz more positive, but uneven p orbitals, which aren't counted, often outweigh it."]}, "run_times": {"this_property": ["r²SCAN single point with electric field gradients (2 atoms, 43,706 k-points): 42 s on 4 vCPUs (Intel Xeon).", "r²SCAN single point with electric field gradients on a coarser k-mesh as a check (2 atoms, 17,100 k-points): 13 s on 4 vCPUs (Intel Xeon).", "r²SCAN single point (2 atoms, 8,640 k-points): 7 s on 4 vCPUs (AMD EPYC).", "Together these used 4.1 vCPU-minutes."]}}